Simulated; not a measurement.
{"formula": "AgHgPO4", "space_group": "Fdd2", "property": "orbital make-up of the electronic states", "method": {"name": "r²SCAN, with Löwdin's projections of the states", "program": "our DFT code", "known_error": "In our tests on 61 crystals, our DFT code and VASP agreed within 0.05 eV on a centre and 1 point on a share nine times in ten, but another choice of orbitals often changes a share by 10 to 60% of itself, and typically moves a centre by 0.1 eV, or by 0.3 for an early metal's d and 0.7 for a metal's p."}, "notes": ["Our DFT code projects the states on free atoms' orbitals, made orthogonal by Löwdin's method, and our own script averages over energy, so counts and shares are approximate.", "A shell's centre is the mean energy of the middle 80% of its filled states, over all its element's atoms, and its marks are the means around their 10% and 90% points. Its count includes its share of the bonds, so a formally empty shell has one too.", "What a shell has below the lowest energy that is counted, as in the 2s bands of N, O and F, is left out, so its count can be short.", "Energies are from the valence-band top, and states are counted down to −12 eV, or −17 for Hg 5d. A shell may have gaps between its marks, so its centre is a mean and needn't be a level. Weight in a distant band can pull a mark far out, and the centre too.", "The shares of the highest filled and the lowest empty state are means over any states that are degenerate with them. Those within 0.3 eV can differ, since a flatter band nearby can outweigh that state.", "These states are calculated without spin–orbit coupling, which would split Hg 5d.", "The remaining notes are on the crystal's structure and ground state.", "r²SCAN puts Cu's and Ag's filled d levels too high, so such a compound's gap is typically 0.8 to 1.5 eV too narrow, and can close."], "caution": "Some of these results are doubtful; see the notes after them.", "structure": {"cell": {"a": 5.869, "b": 11.789, "c": 11.086}, "sites": [["Ag", "8a", 0, 0, 0], ["Hg", "8a", 0, 0, 0.3898], ["P", "8a", 0, 0, 0.6979], ["O", "16b", 0.088, 0.1805, 0.0271], ["O", "16b", 0.1167, 0.3298, 0.86]], "relaxed_in": "r²SCAN", "starting_structure": "a calculated one, made by putting other elements into a structure from the Materials Project or the Crystallography Open Database and relaxing it with the learned potential PET-OMat"}, "values": {"filled_shells": {"Ag 4d": {"electrons_per_atom": 9.9, "centre_eV": -1.82, "lower_mark_eV": -3.6, "upper_mark_eV": -0.7}, "Hg 5d": {"electrons_per_atom": 9.9, "centre_eV": -6.01, "lower_mark_eV": -7.5, "upper_mark_eV": -3.8}, "P 3p": {"electrons_per_atom": 1.1, "centre_eV": -6.15, "lower_mark_eV": -7.7, "upper_mark_eV": -3.2}, "O 2p": {"electrons_per_atom": 5.1, "centre_eV": -4.13, "lower_mark_eV": -7.7, "upper_mark_eV": -1.4}}, "shares_within_0.3_eV_of_the_valence_band_top_percent": {"Ag 4d": 52, "O 2p": 40, "Hg 5d": 1, "P 3p": 1, "the rest": 6}, "shares_within_0.3_eV_of_the_conduction_band_bottom_percent": {"O 2p": 12, "Ag 4d": 11, "Hg 5d": 3, "the rest": 73}, "shares_of_the_highest_filled_state_percent": {"Ag 4d": 53, "O 2p": 41, "Hg 5d": 1, "the rest": 5}, "shares_of_the_lowest_empty_state_percent": {"Ag 4d": 15, "O 2p": 9, "Hg 5d": 4, "the rest": 72}}, "ground_state": {"method": "r²SCAN", "program": "our DFT code", "energy_above_hull_meV_per_atom": 9, "magnetic_order": "none"}, "notes_on_the_results": {"notes": ["The rest of the states lies in shells that aren't named, such as most elements' outer s, or in no orbital, as between the atoms. At the conduction-band bottom it is so large that the named shells are a poor description. Most metals' empty p shells aren't projected on, so their neighbours' counts and shares take in part of that weight."]}, "run_times": {"this_property": ["Our DFT code, r²SCAN single point with density of states (14 atoms, 6×6×6 k-mesh, 12×12×12 k-mesh for the density of states): 41 s on 16 vCPUs (AMD EPYC)."]}}